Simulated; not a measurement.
{"formula": "Rb2Zn3(SeO3)4", "space_group": "P2_1/c", "property": "relaxed structure and ground state", "method": {"name": "RPBE", "program": "dft", "in_general": "The crystal is relaxed with density functional theory in a plane-wave PAW code, using RPBE, a GGA functional, with spin. DFT starts from a learned potential's guess (PET-MAD or PET-OMat) where that lies near the starting structure, and from the starting structure too where the guess goes far. A few collinear magnetic orders are tried wherever a moment survives, and the relaxation keeps the starting symmetry unless such an order lowers it. All this is at 0 K, for perfectly ordered crystals, without zero-point energy, spin–orbit coupling, a Hubbard U or long-range dispersion forces."}, "structure": {"cell": {"a": 14.548, "b": 7.753, "c": 15.549, "beta": 95.12}, "sites": [["Rb", "4e", 0.0071, 0.1075, 0.3397], ["Rb", "4e", 0.494, 0.6647, 0.1664], ["Zn", "4e", 0.102, 0.1587, 0.0723], ["Zn", "4e", 0.2562, 0.1022, 0.7739], ["Zn", "4e", 0.3886, 0.1204, 0.0805], ["Se", "4e", 0.117, 0.5884, 0.4035], ["Se", "4e", 0.247, 0.5249, 0.7238], ["Se", "4e", 0.2551, 0.0277, 0.5616], ["Se", "4e", 0.381, 0.6488, 0.4079], ["O", "4e", 0.018, 0.7074, 0.3754], ["O", "4e", 0.0747, 0.0985, 0.9463], ["O", "4e", 0.1436, 0.0954, 0.5739], ["O", "4e", 0.1417, 0.5246, 0.3013], ["O", "4e", 0.177, 0.5307, 0.628], ["O", "4e", 0.2103, 0.1557, 0.2766], ["O", "4e", 0.3087, 0.2039, 0.5206], ["O", "4e", 0.3052, 0.4915, 0.1668], ["O", "4e", 0.3561, 0.0315, 0.1964], ["O", "4e", 0.3691, 0.0506, 0.8569], ["O", "4e", 0.4019, 0.6008, 0.5162], ["O", "4e", 0.4867, 0.7245, 0.3804]], "relaxed_in": "RPBE", "starting_structure": "a measured one from the Crystallography Open Database", "before_relaxation": {"space_group": "P2_1/c", "cell": {"a": 14.063, "b": 7.103, "c": 14.608, "beta": 94.31}, "sites": [["Rb", "4e", 0.0001, 0.1315, 0.339], ["Rb", "4e", 0.4964, 0.6597, 0.1673], ["Zn", "4e", 0.1052, 0.1591, 0.0758], ["Zn", "4e", 0.2582, 0.101, 0.7702], ["Zn", "4e", 0.3867, 0.1257, 0.0782], ["Se", "4e", 0.1187, 0.6181, 0.4045], ["Se", "4e", 0.2446, 0.5437, 0.7274], ["Se", "4e", 0.2556, 0.0068, 0.552], ["Se", "4e", 0.383, 0.6713, 0.4061], ["O", "4e", 0.016, 0.7262, 0.3717], ["O", "4e", 0.0794, 0.0836, 0.9475], ["O", "4e", 0.145, 0.0764, 0.5702], ["O", "4e", 0.1504, 0.5539, 0.3008], ["O", "4e", 0.1774, 0.5582, 0.6274], ["O", "4e", 0.2006, 0.15, 0.2735], ["O", "4e", 0.3058, 0.1983, 0.5095], ["O", "4e", 0.308, 0.5044, 0.1594], ["O", "4e", 0.3518, 0.0324, 0.1998], ["O", "4e", 0.3717, 0.0399, 0.8534], ["O", "4e", 0.4045, 0.6162, 0.5178], ["O", "4e", 0.4908, 0.7456, 0.3788]]}}, "values": {"volume_Å3_per_atom": 20.8, "density_g_per_cm3": 3.33, "formation_energy_eV_per_atom": -1.125, "band_gap_eV": 4.12, "least_direct_gap_eV": 4.17, "magnetic_order": "none"}, "measured": ["The calculation began from the structure of COD 1560652 (Lü et al., Journal of Solid State Chemistry, 2016, doi:10.1016/j.jssc.2016.09.031)."], "notes_on_the_results": {"notes": ["Relaxed Rb₂Zn₃(SeO₃)₄: space group P2_1/c, 84 atoms in the primitive cell, 20.80 Å³ per atom, 3.33 g/cm³", "Neighbours: Rb1 has 6 O at 2.94 to 3.42 Å [2 more O at 3.85 to 3.94 Å]. Rb2 has 7 O at 3.02 to 3.54 Å [1 more O at 3.98 Å]. Zn1, Zn2 and Zn3 have 4 O at 1.97 to 2.04 Å [ZnO₄ tetrahedron, angles 95 to 123°]. Se1, Se2, Se3 and Se4 have 3 O at 1.72 to 1.74 Å [SeO₃ trigonal pyramid]. O1 and O12 have 1 Se at 1.73 Å, 1 Zn at 2.03 Å (Se–O–Zn 122 to 125°) and 2 Rb at 3.15 to 3.51 Å. O2, O3, O4, O6, O8, O10 and O11 have 1 Se at 1.72 to 1.74 Å, 1 Zn at 1.99 to 2.04 Å (Se–O–Zn 120 to 131°) and 1 Rb at 2.94 to 3.22 Å. O5 and O7 have 1 Se at 1.72 to 1.73 Å and 1 Zn at 1.97 to 1.98 Å (Se–O–Zn 128 to 130°). O9 has 1 Se at 1.74 Å, 1 Zn at 2.02 Å (Se–O–Zn 127°) and 2 Rb at 3.09 and 3.54 Å.", "DFT ends in this structure both from the starting structure and from a learned potential's guess.", "Formation energy: −1.125 eV per atom, from bcc Rb (space group Im-3m), hcp Zn (space group P6_3/mmc), trigonal Se (space group P3_121) and O₂ molecules.", "Magnetism: no moments survive from a start with parallel spins.", "Band gap (RPBE): 4.12 eV, indirect, from Γ to a point near k = (0.5, 0.33, 0). The least direct gap is 4.17 eV, at a point near k = (0.11, 0.28, −0.03). Here k is in the reciprocal axes of the conventional cell."]}, "run_times": {"this_calculation": ["The learned potential PET-MAD, first guess at the structure, which DFT may not use (84 atoms): 20 s on 4 vCPUs (Intel Xeon).", "RPBE single point, 3 runs (84 atoms): from 28 s (8 k-points, spin-polarised) to 42 s (24 k-points) on 16 vCPUs (AMD EPYC), summing to 99 s.", "RPBE relaxation, 4 runs (84 atoms): from 15 s (4 k-points, 2 steps) to 42 s (8 k-points, 8 steps) on 16 vCPUs, summing to 1.8 min.", "RPBE single point with band energies, 2 runs (84 atoms, 9 k-points): 63 s (bands at 36 k-points) and 89 s (bands at 46 k-points) on 16 vCPUs (Intel Xeon).", "Together these used 98 vCPU-minutes."]}}